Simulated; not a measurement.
{"material": "amorphous La₅₉Si₃₀Zr₁₁ oxide", "nominal_atomic_percent": {"La": 21.81, "O": 63.03, "Si": 11.09, "Zr": 4.07}, "how_its_cells_were_made": "The learned potential PET-MAD-S 1.6 cooled 6 melts of about 100 atoms (starting temperature 3700 to 4500 K) at 82 to 98 K/ps, with its pressure corrected to DFT's, to 45% of their starting temperature, and then to 300 K in a few ps. VASP, in r²SCAN+rVV10 without spin, then relaxed each glass's atoms and volume at 0 K. Springs kept the hot anions from pairing. So fast a quench leaves more disorder than a real glass has, and the composition may really crystallise or unmix.", "cell": "Number 5 of 6. One cell's values scatter about the glass's.", "atoms_in_the_cell": {"La": 22, "O": 65, "Si": 12, "Zr": 4}, "structure": {"method": "A learned potential's quench, last relaxed in r²SCAN+rVV10 by our DFT code.", "cubic_cell_side_angstrom": 11.485, "positions_angstrom": {"La": [[8.56, 6.36, 7.61], [11.21, 0.87, 10.77], [7.12, 1.03, 10.48], [6.92, 6.3, 2.0], [3.86, 7.74, 1.64], [10.82, 0.08, 4.23], [3.19, 2.85, 8.4], [7.74, 8.61, 4.76], [9.15, 0.31, 7.36], [4.14, 3.76, 1.85], [3.09, 10.5, 4.63], [0.74, 5.79, 1.7], [9.19, 4.91, 4.47], [9.78, 4.22, 10.62], [5.75, 5.52, 9.91], [10.29, 8.93, 10.24], [1.14, 6.28, 8.37], [5.33, 5.07, 5.34], [1.19, 3.64, 4.71], [5.22, 11.35, 7.68], [7.16, 1.44, 3.91], [3.38, 11.41, 0.04]], "O": [[5.1, 2.92, 3.91], [10.86, 10.83, 8.81], [4.98, 5.59, 2.9], [1.3, 10.47, 3.0], [2.9, 8.29, 8.51], [2.88, 1.42, 4.27], [5.53, 6.75, 0.24], [4.65, 9.5, 6.26], [10.82, 8.82, 2.76], [6.15, 8.52, 2.52], [0.14, 10.11, 0.56], [10.57, 3.74, 5.93], [10.66, 7.9, 8.02], [9.05, 11.37, 2.57], [6.86, 10.83, 1.19], [8.77, 9.04, 1.14], [5.6, 9.03, 8.9], [8.06, 7.89, 9.5], [7.49, 8.69, 7.1], [6.1, 2.49, 0.97], [2.29, 5.66, 3.98], [3.32, 9.07, 11.13], [0.98, 5.0, 10.6], [7.78, 4.31, 8.93], [5.22, 1.01, 5.59], [7.82, 3.67, 2.67], [6.43, 10.68, 3.83], [8.9, 7.15, 3.0], [8.58, 2.4, 0.3], [4.88, 0.65, 9.94], [7.25, 1.72, 8.08], [0.12, 1.94, 3.14], [1.85, 3.56, 2.22], [3.04, 8.21, 4.09], [1.6, 1.23, 0.89], [2.96, 5.67, 0.68], [9.06, 11.18, 11.28], [3.27, 5.5, 9.41], [0.99, 10.15, 6.1], [0.98, 8.05, 10.12], [11.34, 1.19, 6.63], [9.93, 2.28, 9.2], [3.35, 3.44, 10.91], [1.43, 4.08, 7.4], [5.43, 3.55, 8.26], [8.81, 1.09, 5.23], [11.23, 3.0, 0.66], [9.64, 7.07, 5.66], [7.33, 3.9, 6.34], [1.12, 7.22, 5.82], [3.04, 0.55, 7.3], [10.51, 5.0, 8.53], [3.6, 6.61, 6.12], [10.28, 7.01, 0.71], [11.1, 4.91, 3.41], [5.92, 6.44, 7.71], [7.08, 6.4, 4.78], [1.98, 10.56, 9.59], [1.08, 1.75, 8.92], [1.53, 8.07, 1.68], [3.61, 3.27, 5.98], [4.37, 10.42, 2.08], [9.69, 9.9, 5.62], [7.5, 4.71, 0.27], [7.64, 10.58, 8.92]], "Si": [[7.51, 3.3, 1.11], [5.92, 10.12, 2.41], [7.21, 9.02, 8.68], [6.99, 3.34, 7.84], [4.16, 2.1, 4.99], [0.82, 2.4, 1.74], [8.54, 10.66, 1.24], [2.6, 4.88, 10.78], [9.74, 7.95, 1.9], [2.48, 6.95, 4.93], [2.29, 8.97, 9.89], [0.68, 9.42, 1.93]], "Zr": [[11.18, 3.11, 7.73], [1.15, 11.45, 7.74], [11.01, 8.48, 6.18], [4.58, 7.93, 7.44]]}}, "density": {"method": "The volume that VASP's r²SCAN+rVV10 gave after the learned potential's quench.", "known_error": "It was 4% from the measured density (root mean square) in 45 oxide glasses and dense films.", "g_per_cm3": 5.26}, "thermal_conductivity": {"method": "Calculated by the harmonic theory of Allen and Feldman, in r²SCAN+rVV10 without spin, by our plane-wave PAW DFT code. That relaxed the cell's atoms again at its volume, to 0.003 eV/Å, and found its force constants by perturbation theory, at 500 eV and Γ. They were interpolated to 4×4×4 wavevectors, with the long-ranged forces of the Born charges. A mode's diffusivity sums its couplings to the others by the heat flux, and we gave that sum's delta function a Gaussian's standard deviation of 0.95 meV, which is four spacings of the lower half of the modes. The modes have Bose–Einstein statistics, and the structure is frozen at every temperature. Anharmonicity, the long free paths of sound waves, any electrons' heat and a film's interfaces are left out.", "known_error": "It usually reads low, and it failed its check on films. For about 55 bulk oxide glasses at room temperature, it gave a median 0.8 of the measured value, and 0.65 to 1.1 for eight in ten. About a quarter of those were measured as diffusivities, which we multiplied by our own heat capacities. For 19 oxide and nitride films the median was 0.8 too, but that range was 0.5 to 1.6, and it predicted the changes between one laboratory's films no better than assuming none. In–Zn and In–Ga–Zn oxides read 0.45 to 0.75, and no oxide of Hf or Zr could be checked. Other temperatures are nearly unchecked, and the cold values can be much lower still, as Si₃N₄'s was at 100 K.", "cautions": ["Some of these results are doubtful; see the notes after them."], "at_300_k_w_per_m_k": 0.67, "along_x_y_and_z_at_300_k_w_per_m_k": [0.698, 0.668, 0.646], "by_temperature_w_per_m_k": {"100 K": 0.383, "150 K": 0.499, "200 K": 0.578, "250 K": 0.632, "300 K": 0.67, "400 K": 0.719, "500 K": 0.747, "600 K": 0.764}, "notes_on_the_results": {"cautions": ["In this cell, some interpolated modes away from Γ are imaginary, and are left out."]}}, "dielectric_response": {"method": "Perturbation theory in r²SCAN+rVV10 by our DFT code, on a shifted 2×2×2 mesh, with the ions' part from the harmonic modes at Γ. One soft mode can dominate that part in a cell.", "known_error": "These weren't themselves checked against measurements. In 356 oxide cells both constants were a median 2% above those of a method in VASP, whose static constant erred by about 25% against measured oxides. That one was 1.6 to 1.8 times too high for five of nine films with much La or Zr, and only 0.4 to 0.6 of the four highest measured constants, those of Nb₂O₅, SrTa₂O₆, LaLuO₃ and a bismuth borate.", "electronic_dielectric_constant": 3.68, "static_dielectric_constant": 18.3, "mean_born_charges_e": {"La": 4.1, "O": -2.26, "Si": 3.19, "Zr": 4.57}}, "run_times": ["r²SCAN+rVV10 relaxation, perturbation theory with a field and Allen–Feldman sums in our DFT code (103 atoms): 690 s on 16 vCPUs (AMD EPYC)."]}